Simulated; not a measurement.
{"formula": "MgNiRh2N", "space_group": "P4/mmm", "property": "plasma frequency and Fermi velocity", "method": {"name": "r²SCAN", "program": "The DFT code and BoltzTraP2 26.3.1", "known_error": "In our tests on 28 metals, its plasma frequencies missed the measured ones by 13% in the median and were mostly too high, most of all in the magnets Fe and FeSn, at 1.7 and 2.6 times the measured."}, "notes": ["BoltzTraP2 interpolated the bands from 729 irreducible k-points. The sums over the Fermi surface are at 300 K, without spin–orbit coupling. The plasma frequency is Drude's, unscreened. All electrons are taken to have one mean free path λ, which isn't calculated. Correlations that make electrons heavier are left out.", "These are the figures of the magnetic order that is given, and can change much with that order."], "caution": "The crystal's structure or ground state is in some doubt; see the notes after the results.", "values": {"plasma_frequency_eV": 3.8, "rms_fermi_velocity_1e5_m_per_s": 3.36, "resistivity_times_mean_free_path_1e-16_ohm_m2": 12.1, "lowest_plasma_frequency_eV": 3.7, "highest_plasma_frequency_eV": 4.0, "resistivity_times_mean_free_path_along_best_axis_1e-16_ohm_m2": 11.4, "resistivity_times_mean_free_path_along_worst_axis_1e-16_ohm_m2": 12.5, "spin_polarisation_of_current_percent": 21}, "structure": {"cell": {"a": 4.077, "c": 3.711}, "sites": [["Mg", "1a", 0, 0, 0], ["Ni", "1c", 0.5, 0.5, 0], ["Rh", "2e", 0, 0.5, 0.5], ["N", "1d", 0.5, 0.5, 0.5]], "relaxed_in": "r²SCAN", "starting_structure": "a calculated one from the Alexandria database"}, "ground_state": {"method": "r²SCAN", "program": "dft", "energy_above_hull_meV_per_atom": 99, "magnetic_order": "ferromagnetic", "kind_of_order_is_decided_in_this_method": false}, "notes_on_the_results": {"notes": ["The plasma frequency is 3.70 eV in the ab plane and 4.00 along c, with a root mean square of 3.80.", "The resistivity times λ is 12.5 × 10⁻¹⁶ Ω m² in the ab plane and 11.4 along c, with a harmonic mean of 12.1.", "The mean plasma frequency is 2.95 eV for the majority spin and 2.40 eV for the minority spin, which add in squares. In these sums the two spins have 0.35 and 0.25 states per eV and atom, with root-mean-square velocities of 3.42 and 3.28 × 10⁵ m/s. With one relaxation time, the current's spin polarisation is 21%, in favour of the majority spin.", "The remaining notes are on the crystal's structure and ground state.", "The magnetic order is undecided, since the lowest states are too close to rank with confidence. DFT often gives a metal weak moments that the real one lacks, so this one's may not be real."]}, "run_times": {"this_property": ["r²SCAN single point with band energies (5 atoms, 1,296 k-points, bands at 125 k-points, spin-polarised): 15 s on 4 vCPUs (AMD EPYC).", "r²SCAN single point with band energies, 4 runs (5 atoms, 1,296 k-points, spin-polarised): from 7 s (bands at 295 k-points) to 11 s (bands at 320 k-points) on 16 vCPUs, summing to 38 s.", "BoltzTraP2, band interpolation and Boltzmann transport, 3 runs (5 atoms, 8 bands): from 6 s (125 irreducible k-points) to 9 s (729 irreducible k-points) on 4 vCPUs (AMD EPYC), summing to 21 s.", "Together these used 13 vCPU-minutes."]}}